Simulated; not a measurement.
{"formula": "BiPdSbO6", "space_group": "P-31c", "property": "lattice thermal conductivity", "of": {"temperature_K": 600}, "method": {"name": "the phonons' Boltzmann equation with three-phonon, four-phonon and isotope scattering, and wave-like tunnelling between branches, on forces from r²SCAN", "program": "The DFT code, phono3py 4.13 and FourPhonon 1.3, with our own scripts for the force constants", "known_error": "In our test of r²SCAN near 300 K on 44 crystals that are bonded in three dimensions, it lay typically 13% above single crystals' measured values and 50% above polycrystals', and one in ten was off by a factor of 2."}, "notes": ["The crystal is taken as perfectly ordered, and any mixing of its elements on one kind of site, as in a solid solution, would usually lower the conductivity, and greatly if their masses differ widely.", "The conductivity is a mean over directions, for the perfect lattice as it is at 0 K, whether or not that survives to this temperature.", "The force constants were fitted to the forces in 78 randomly displaced supercells, with Born charges found by perturbation theory with r²SCAN.", "The strongest bonds set the cubic forces' share, which says little of a loosely held atom.", "The carriers' medians are weighted by the heat that each mode carries, and that of the free path needn't be the product of the other two. These medians follow whichever modes still carry the heat, so more scattering can raise them.", "Branches are counted from the lowest at each wavevector.", "The phonons' mesh has 405 wavevectors, and a listed mode's share of the heat is that of all its equivalent wavevectors together. The modes nearest Γ also stand for the longer waves that the mesh misses, so their shares, and those of the lowest frequencies, depend on the mesh.", "Tunnelling between branches is in the conductivity, and is left out of the shares of the heat and of the medians.", "Wavevectors q are in the reciprocal axes of the conventional cell.", "The vibrations are calculated without spin–orbit coupling, which can shift them with such heavy atoms.", "The remaining notes are on the crystal's structure and ground state.", "In our tests on compounds of Rh, Ir, Pd, Pt or Au with oxygen or a halogen, the gap in r²SCAN was typically 30 to 50% narrower than HSE06's, which may itself be too wide."], "structure": {"cell": {"a": 5.239, "c": 9.979}, "sites": [["Bi", "2b", 0, 0, 0], ["Pd", "2c", "1/3", "2/3", 0.25], ["Sb", "2d", "2/3", "1/3", 0.25], ["O", "12i", 0.0008, 0.3648, 0.6404]], "relaxed_in": "r²SCAN", "starting_structure": "a calculated one from the Alexandria database"}, "values": {"conductivity_W_per_m_K": 3.6, "conductivity_by_axis_W_per_m_K": {"a": 4.0, "b": 4.0, "c": 2.9}, "isotopically_pure_conductivity_W_per_m_K": 3.6, "conductivity_in_100_nm_grains_W_per_m_K": 3.0, "conductivity_by_axis_within_one_100_nm_grain_W_per_m_K": {"a": 3.3, "b": 3.3, "c": 2.4}, "frequency_below_which_heat_is_carried_in_100_nm_grains_cm-1": {"50%": 75, "90%": 268}, "percent_of_heat_by_the_lowest_three_branches_in_100_nm_grains": 47, "lattice_thermal_diffusivity_mm2_per_s": 1.2, "isochoric_heat_capacity_MJ_per_m3_K": 2.91, "heat_carriers": {"median_free_path_nm": 11, "median_speed_km_per_s": 2.3, "median_lifetime_ps": 5.5, "percent_of_heat_capacity_that_carries_half_the_heat": 1.7}, "frequency_below_which_heat_is_carried_cm-1": {"50%": 65, "90%": 247}, "percent_of_heat_by_frequency_cm-1": {"0 to 50": 35, "50 to 100": 33, "100 to 150": 11, "150 to 200": 8, "200 to 250": 3, "250 to 300": 5, "300 to 350": 1, "over 350": 4}, "percent_of_heat_by_branch": {"1": 20, "2": 16, "3": 18, "4": 4, "5": 6, "6": 1, "7 to 54": 34}, "modes_that_carry_the_most_heat": [{"branch": 3, "at": "q = (1/9, 0, 0)", "equivalent_wavevectors": 6, "frequency_cm-1": 48, "speed_km_per_s": 5.6, "lifetime_ps": 14, "percent_of_heat": 6.9}, {"branch": 1, "at": "q = (1/9, 0, 1/5)", "equivalent_wavevectors": 12, "frequency_cm-1": 27, "speed_km_per_s": 2.5, "lifetime_ps": 30, "percent_of_heat": 5.0}, {"branch": 3, "at": "q = (1/9, 0, 1/5)", "equivalent_wavevectors": 12, "frequency_cm-1": 58, "speed_km_per_s": 4.9, "lifetime_ps": 7.8, "percent_of_heat": 4.8}, {"branch": 2, "at": "q = (1/9, 0, 1/5)", "equivalent_wavevectors": 12, "frequency_cm-1": 31, "speed_km_per_s": 2.9, "lifetime_ps": 14, "percent_of_heat": 3.1}, {"branch": 1, "at": "q = (1/9, 0, 0)", "equivalent_wavevectors": 6, "frequency_cm-1": 22, "speed_km_per_s": 2.3, "lifetime_ps": 28, "percent_of_heat": 2.4}, {"branch": 1, "at": "q = (1/9, 0, 2/5)", "equivalent_wavevectors": 12, "frequency_cm-1": 38, "speed_km_per_s": 2.4, "lifetime_ps": 20, "percent_of_heat": 2.4}, {"branch": 3, "at": "q = (0, 0, 1/5)", "equivalent_wavevectors": 2, "frequency_cm-1": 31, "speed_km_per_s": 4.5, "lifetime_ps": 19, "percent_of_heat": 1.8}, {"branch": 2, "at": "q = (1/9, 0, 0)", "equivalent_wavevectors": 6, "frequency_cm-1": 27, "speed_km_per_s": 3.1, "lifetime_ps": 12, "percent_of_heat": 1.7}], "heat_capacity_weighted_anharmonic_linewidth_percent_of_frequency": 2.3, "cubic_forces_at_classical_thermal_displacements_percent_of_harmonic": 19, "four_phonon_percent_of_heat_carrying_phonons_scattering": 12, "tunnelling_percent_of_conductivity": 14}, "ground_state": {"method": "r²SCAN", "program": "dft", "energy_above_hull_meV_per_atom": 0, "magnetic_order": "none"}, "notes_on_the_results": {"notes": ["The conductivity would be 13% higher without four-phonon scattering, and unchanged in the relaxation-time approximation.", "Our own correction for the longest sound waves, which phono3py's mesh samples poorly, gives 10% of the conductivity.", "The grains' walls are taken to scatter every phonon. The conductivity in grains includes 0.50 W/(m K) of tunnelling, which was calculated again with the walls' scattering added to the modes' widths. The values by axis within one grain include tunnelling.", "Tunnelling isn't calculated again for the mean values without four-phonon scattering and with one isotope of each element, but is held at 0.50 W/(m K).", "By the fitted force constants, the lowest optical mode at Γ is 78 cm⁻¹, moving the atoms mostly perpendicular to c, with 99% of its kinetic energy on Bi; and the lowest mode of the waves that double the cell, at M, is 43 cm⁻¹, with 52% of its kinetic energy on Bi, 25% on Sb and 13% on O. A mode can be low because its atoms are heavy, so these shares needn't show which atom is held most loosely.", "A separate calculation of its harmonic spectrum, by frozen waves, found no imaginary mode at its own wavevectors."]}, "run_times": {"this_property": ["Drawing of randomly displaced supercells: 2 s on 4 vCPUs (AMD EPYC).", "r²SCAN single point, 82 runs: from 9 s (54 atoms, 2×2×2 k-mesh) to 40 s (90 atoms, 12 k-points) on 16 vCPUs, summing to 29 min.", "r²SCAN DFPT permittivity and Born charges with their ground state (18 atoms, 75 k-points, further k-points of its own for the field's response): 39 s on 16 vCPUs (AMD EPYC).", "phono3py and FourPhonon, phonon Boltzmann transport with three-phonon scattering and randomly sampled four-phonon processes, after a fit of force constants to given forces (18 atoms, 405 three-phonon q-points): 3.0 min on 16 vCPUs (Intel Xeon).", "Together these used 8.6 vCPU-hours."]}}